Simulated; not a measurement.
{"formula": "LaYGa2", "space_group": "Amm2", "property": "relaxed structure and formation energy", "method": {"name": "r²SCAN", "program": "dft", "known_error": "On alloys and other crystals with few anions or none in our tests, it missed measured formation enthalpies by 0.05 eV per atom and volumes by 1.5% on average. Its competing phases and elements may have used any of our builds. Put on one zero, their energies agreed within 0.13 meV per atom in nine of ten, but about one magnetic run in fifty ended in another state."}, "notes": ["A learned potential took the relaxation's first steps, and DFT finished it. No distortion of lower symmetry was looked for, except any that an order of spins or orbitals brings, so the crystal may be unstable against one.", "The hull is built from a list of measured and predicted phases of these elements, in the same method. Most of those were relaxed by a learned potential and then loosely by DFT, which in a few left the potential's cell as it was.", "In our tests the cohesive energies of 22 transition metals missed by 0.4 eV per atom on average, and a compound carries its elements' errors in proportion.", "The states at the Fermi level are averaged over about 0.1 eV.", "A label such as Ga1 counts that element's sites, in the structure's order.", "The formation energy is relative to double hcp La, hcp Y (ferromagnetic in r²SCAN, unlike the real metal; the moments lower that metal by about 40 meV per Y atom) and α-Ga."], "structure": {"cell": {"a": 4.156, "b": 4.465, "c": 11.285}, "sites": [["La", "2a", 0, 0, 0], ["Y", "2b", 0.5, 0, 0.2732], ["Ga", "2a", 0, 0, 0.7169], ["Ga", "2b", 0.5, 0, 0.5758]], "relaxed_in": "r²SCAN", "before_relaxation": {"source": "a calculated one from the Open Quantum Materials Database", "space_group": "Amm2", "cell": {"a": 4.156, "b": 4.462, "c": 11.252}, "sites": [["La", "2a", 0, 0, 0], ["Y", "2b", 0.5, 0, 0.2781], ["Ga", "2a", 0, 0, 0.718], ["Ga", "2b", 0.5, 0, 0.5745]]}}, "values": {"formation_energy_eV_per_atom": -0.707, "energy_above_hull_meV_per_atom": 20, "cohesive_energy_eV_per_atom": 4.14, "band_gap_eV": 0.0, "states_at_fermi_level_per_eV_per_atom": 0.6, "unenhanced_sommerfeld_coefficient_mJ_per_K2_per_mol_of_atoms": 1.41, "density_g_per_cm3": 5.82, "volume_Å3_per_atom": 26.18, "magnetic_order": "none", "dimensions_of_bonding": 3, "is_polar": true, "nearest_neighbours_Å": {"Ga–Ga": 2.62, "Y–Ga": 3.12, "La–Ga": 3.17}, "neighbours": {"La": "7 Ga (4 at 3.17, 1 at 3.20 and 2 at 3.31 Å) and 6 Y (2 at 3.72 and 4 at 3.98 Å)", "Y": "7 Ga (4 at 3.12, 2 at 3.15 and 1 at 3.41 Å) and 6 La (2 at 3.72 and 4 at 3.98 Å)", "Ga1": "2 Ga at 2.62 Å (105° apart), 4 Y at 3.12 Å and 3 La (1 at 3.20 and 2 at 3.31 Å)", "Ga2": "2 Ga at 2.62 Å (105° apart), 3 Y (2 at 3.15 and 1 at 3.41 Å) and 4 La at 3.17 Å"}, "lowest_mixture_of_other_formulas": [{"formula": "LaGa", "space_group": "Cmcm", "share_of_atoms": 0.5, "formation_energy_eV_per_atom": -0.69, "structure_is_from": "the Materials Project"}, {"formula": "YGa", "space_group": "Cmcm", "share_of_atoms": 0.5, "formation_energy_eV_per_atom": -0.764, "structure_is_from": "the Materials Project"}], "energy_above_that_mixture_meV_per_atom": 20}, "notes_on_the_results": {"notes": ["Learned potentials relaxed some other structures of this formula and put them higher, and DFT didn't calculate them. The nearest is in space group Fm-3m, and is estimated to lie about 80 meV per atom higher.", "The relaxed crystal is itself among the listed phases, one from OQMD.", "No lower state came from starting with parallel or opposed spins."]}, "run_times": {"relaxation_and_ground_state": ["The learned potential PET-MAD, first guess at the structure, which DFT may not use (4 atoms): 13 s on 4 vCPUs (AMD EPYC).", "r²SCAN single point, 9 runs: from 7 s (4 atoms, 336 k-points, light settings) to 43 s (8 atoms, 168 k-points, spin-polarised, light settings) on 4 vCPUs (AMD EPYC), summing to 2.8 min.", "r²SCAN single point (8 atoms, 192 k-points, spin-polarised, light settings): 12 s on 16 vCPUs (Intel Xeon).", "r²SCAN relaxation (4 atoms, 420 k-points, 4 steps): 15 s on 4 vCPUs (AMD EPYC).", "r²SCAN relaxation (4 atoms, 2,048 k-points, 4 steps): 20 s on 16 vCPUs (AMD EPYC).", "r²SCAN single point with band energies (4 atoms, 448 k-points, bands at 351 k-points): 24 s on 4 vCPUs (AMD EPYC).", "Together these used 23 vCPU-minutes."]}}